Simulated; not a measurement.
{"formula": "FrAgF6", "space_group": "R-3m", "property": "band gap", "method": {"name": "HSE06, without phonons or spin–orbit coupling, but for the values that name the coupling", "program": "dft", "known_error": "In our one test on a compound with trivalent Cu, Ag or Au, the mixed-valent AgO, HSE06's gap was a few tenths of an eV narrower than the measured one, though it often overstates other metals' gaps between d levels."}, "notes": ["If this gap lies between the filled and the empty d levels of Ag, excitations within that shell can absorb light far below it.", "HSE06's band edges were sought on its k-mesh, at points where the ground state's bands lie at or near their edges, and where its own levels pointed to a narrower gap. So a place that symmetry doesn't fix is usually taken from those bands, and is only rough.", "The change that spin–orbit coupling makes to the gap is from HSE06 made self-consistent with it.", "Coordinates of k are in the reciprocal axes of the conventional cell.", "The remaining notes are on the crystal's structure and ground state.", "Nearly all the compounds of Fr from which the hull is built are copies of like elements' compounds, so a missing competing phase is likelier than usual."], "values": {"band_gap_eV": 3.53, "gap_type": "indirect", "valence_top_at": "zone-boundary point k = (0, 1, 0.5)", "conduction_bottom_at": "zone-boundary point k = (0.5, 0.5, 0)", "least_direct_gap_eV": 3.69, "least_direct_gap_at": "near k = (0, 0.75, 0.6)", "band_gap_with_spin_orbit_eV": 2.91, "least_direct_gap_with_spin_orbit_eV": 2.98}, "structure": {"cell": {"a": 8.049, "c": 8.114}, "sites": [["Fr", "3a", 0, 0, 0], ["Ag", "3b", 0, 0, 0.5], ["F", "18h", 0.11, 0.89, 0.6368]], "relaxed_in": "r²SCAN", "starting_structure": "a guess, made by putting other elements into another crystal's structure, with its cell estimated from like compounds, by learned potentials and a fit to DFT's volumes"}, "ground_state": {"method": "r²SCAN", "program": "dft", "energy_above_hull_meV_per_atom": 0, "band_gap_eV": 2.11, "band_gap_with_spin_orbit_eV": 1.89, "magnetic_order": "none"}, "notes_on_the_results": {"notes": ["In hindsight, the test on AgO probably shows no error of HSE06's."]}, "run_times": {"this_property": ["HSE06 single point with band energies, 2 runs (8 atoms): 11 s (80 k-points, bands at 3 k-points) and 15 s (3×3×3 k-mesh, bands at 4 k-points) on 16 vCPUs.", "HSE06+SOC single point with band energies (8 atoms, 3×3×3 k-mesh, bands at 4 k-points): 1.9 min on 32 vCPUs (AMD EPYC).", "Together these used 68 vCPU-minutes."]}}